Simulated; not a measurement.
{"series": "On amorphous AlOF, one Al atom takes one OCH₃ after another", "what_changes": "their number", "about": "These values are gathered from the members' own records, and the series may have further members that aren't given here. A pair of members is compared in the methods that have both. The methods disagree on it if two put it in opposite orders, each by more than any stated margin, and it's otherwise too close to tell if one is within that margin. Signs are counted likewise. A percentage is null where the mean size is within the margin. Agreement between methods doesn't show that they're right.", "quantities": [{"quantity": "the energy to take up the last ligand from its acid, in eV", "methods_and_checks": ["A model of a step in thermal atomic layer etching. Materials and reagents are varied systematically, so this pair needn't be a known or workable etch. Each value is the energy of its equation's right side less the left, so a large positive one is a very unfavourable step. What isn't in square brackets is a gas. Each gas is the one written molecule, though some would condense or form dimers, as those of Al and Ga do strongly. Plane-wave PAW DFT, with no zero-point terms. Learned potentials proposed the structures, r²SCAN+rVV10 converged them, and any other method is a single point on those. RPBE has no dispersion term, so can put a state that dispersion binds, as it does a large adsorbed molecule, far too high. This sort missed our check against the temperatures at which chlorosilanes and TiCl₄ begin to etch fluoride powders, which tests only an order. Over 17 cases, the energy of an atom's whole removal from one flat face in r²SCAN+rVV10 put 28 of 38 like pairs (74%) in the measured order, where the mark was 75% and chance gives 50%. Those cases rest on seven slabs, and no other ligand or sort of surface was tested. With two or more ligands on the atom, one search alone can miss a far lower form. "], "members": [{"member": "1", "note": "[surface] + CH₃OH → [Al with 1 OCH₃] + HF. It starts from a rebuilt surface, 0.21 eV below the prepared one in r²SCAN+rVV10, in which the Al atom has 4 F and 2 O as neighbours. An O and an F have also traded sites about 5 Å from that atom, which gives 0.05 eV of that gain. Its own record lists a doubt.", "r²SCAN+rVV10": 0.06, "HSE06-D3(BJ)": -0.01, "rev-vdW-DF2": 0.04, "RPBE": 0.31, "ωB97M-V": 0.01}, {"member": "2", "note": "[Al with 1 OCH₃] + CH₃OH → [Al with 2 OCH₃] + HF. It starts from a rebuilt surface, 0.21 eV below the prepared one in r²SCAN+rVV10, in which the Al atom has 4 F and 2 O as neighbours. An O and an F have also traded sites about 5 Å from that atom, which gives 0.05 eV of that gain. With 2 OCH₃, 1 of the surface's own O has changed site. That state's energy includes this, on which the methods can differ much. Its own record lists a doubt.", "r²SCAN+rVV10": 0.24, "HSE06-D3(BJ)": 0.18, "rev-vdW-DF2": 0.04, "RPBE": 0.16, "ωB97M-V": 0.17}, {"member": "3", "note": "[Al with 2 OCH₃] + CH₃OH → [Al with 3 OCH₃] + HF. It starts from a rebuilt surface, 0.21 eV below the prepared one in r²SCAN+rVV10, in which the Al atom has 4 F and 2 O as neighbours. An O and an F have also traded sites about 5 Å from that atom, which gives 0.05 eV of that gain. With 2 OCH₃, 1 of the surface's own O has changed site. That state's energy includes this, on which the methods can differ much. With 3 OCH₃, 1 of the surface's own O has changed site. That state's energy includes this, on which the methods can differ much. Its own record lists a doubt.", "r²SCAN+rVV10": 0.34, "HSE06-D3(BJ)": 0.28, "rev-vdW-DF2": 0.33, "RPBE": 0.71, "ωB97M-V": 0.28}], "agreement": {"margin": 0.03, "all methods but RPBE": {"on_each_member's_sign": {"agree": 2, "disagree": 0, "too_close_to_tell": 1}, "on_each_pair's_order": {"agree": 2, "disagree": 0, "too_close_to_tell": 1}}, "all methods": {"on_each_member's_sign": {"agree": 2, "disagree": 0, "too_close_to_tell": 1}, "on_each_pair's_order": {"agree": 2, "disagree": 1}}, "HSE06-D3(BJ) against r²SCAN+rVV10": {"on_each_member's_sign": {"agree": 2, "disagree": 0, "too_close_to_tell": 1}, "on_each_pair's_order": {"agree": 3, "disagree": 0}, "mean_difference": -0.0633, "mean_absolute_difference_as_percent_of_the_mean_size": 29.7, "mean_absolute_difference_in_changes_between_members_as_percent_of_their_mean_size": 3.6}, "rev-vdW-DF2 against r²SCAN+rVV10": {"on_each_member's_sign": {"agree": 3, "disagree": 0}, "on_each_pair's_order": {"agree": 2, "disagree": 0, "too_close_to_tell": 1}, "mean_difference": -0.0767, "mean_absolute_difference_as_percent_of_the_mean_size": 35.9, "mean_absolute_difference_in_changes_between_members_as_percent_of_their_mean_size": 67.9}, "ωB97M-V against r²SCAN+rVV10": {"on_each_member's_sign": {"agree": 2, "disagree": 0, "too_close_to_tell": 1}, "on_each_pair's_order": {"agree": 3, "disagree": 0}, "mean_difference": -0.06, "mean_absolute_difference_as_percent_of_the_mean_size": 28.1, "mean_absolute_difference_in_changes_between_members_as_percent_of_their_mean_size": 7.1}, "RPBE against r²SCAN+rVV10": {"on_each_member's_sign": {"agree": 3, "disagree": 0}, "on_each_pair's_order": {"agree": 2, "disagree": 1}, "mean_difference": 0.18, "mean_absolute_difference_as_percent_of_the_mean_size": 109.4, "mean_absolute_difference_in_changes_between_members_as_percent_of_their_mean_size": 160.7}}}, {"quantity": "the energy for the atom to leave with its ligands, in eV", "methods_and_checks": ["A model of a step in thermal atomic layer etching. Materials and reagents are varied systematically, so this pair needn't be a known or workable etch. Each value is the energy of its equation's right side less the left, so a large positive one is a very unfavourable step. What isn't in square brackets is a gas. Each gas is the one written molecule, though some would condense or form dimers, as those of Al and Ga do strongly. Plane-wave PAW DFT, with no zero-point terms. Learned potentials proposed the structures, r²SCAN+rVV10 converged them, and any other method is a single point on those. RPBE has no dispersion term, so can put a state that dispersion binds, as it does a large adsorbed molecule, far too high. This sort missed our check against the temperatures at which chlorosilanes and TiCl₄ begin to etch fluoride powders, which tests only an order. Over 17 cases, the energy of an atom's whole removal from one flat face in r²SCAN+rVV10 put 28 of 38 like pairs (74%) in the measured order, where the mark was 75% and chance gives 50%. Those cases rest on seven slabs, and no other ligand or sort of surface was tested. With two or more ligands on the atom, one search alone can miss a far lower form. "], "members": [{"member": "1", "note": "[Al with 1 OCH₃] → [vacancy] + AlF₂(OCH₃). It starts from a rebuilt surface, 0.21 eV below the prepared one in r²SCAN+rVV10, in which the Al atom has 4 F and 2 O as neighbours. An O and an F have also traded sites about 5 Å from that atom, which gives 0.05 eV of that gain. Around the vacancy, 1 of the surface's own O has changed site. That state's energy includes this, on which the methods can differ much. In r²SCAN+rVV10 the vacancy can heal by 0.8 eV. Its own record lists a doubt.", "r²SCAN+rVV10": 5.99, "HSE06-D3(BJ)": 5.7, "rev-vdW-DF2": 5.01, "RPBE": 3.0, "ωB97M-V": 5.86}, {"member": "2", "note": "[Al with 2 OCH₃] → [vacancy] + AlF(OCH₃)₂. It starts from a rebuilt surface, 0.21 eV below the prepared one in r²SCAN+rVV10, in which the Al atom has 4 F and 2 O as neighbours. An O and an F have also traded sites about 5 Å from that atom, which gives 0.05 eV of that gain. With 2 OCH₃, 1 of the surface's own O has changed site. That state's energy includes this, on which the methods can differ much. Around the vacancy, 1 of the surface's own O has changed site. That state's energy includes this, on which the methods can differ much. In r²SCAN+rVV10 the vacancy can heal by 0.8 eV. Its own record lists a doubt.", "r²SCAN+rVV10": 6.27, "HSE06-D3(BJ)": 6.02, "rev-vdW-DF2": 5.46, "RPBE": 3.4, "ωB97M-V": 6.19}, {"member": "3", "note": "[Al with 3 OCH₃] → [vacancy] + Al(OCH₃)₃. It starts from a rebuilt surface, 0.21 eV below the prepared one in r²SCAN+rVV10, in which the Al atom has 4 F and 2 O as neighbours. An O and an F have also traded sites about 5 Å from that atom, which gives 0.05 eV of that gain. With 3 OCH₃, 1 of the surface's own O has changed site. That state's energy includes this, on which the methods can differ much. Around the vacancy, 1 of the surface's own O has changed site. That state's energy includes this, on which the methods can differ much. In r²SCAN+rVV10 the vacancy can heal by 0.8 eV. Its own record lists a doubt.", "r²SCAN+rVV10": 6.48, "HSE06-D3(BJ)": 6.26, "rev-vdW-DF2": 5.66, "RPBE": 3.28, "ωB97M-V": 6.44}], "agreement": {"margin": 0.03, "all methods but RPBE": {"on_each_member's_sign": {"agree": 3, "disagree": 0}, "on_each_pair's_order": {"agree": 3, "disagree": 0}}, "all methods": {"on_each_member's_sign": {"agree": 3, "disagree": 0}, "on_each_pair's_order": {"agree": 2, "disagree": 1}}, "HSE06-D3(BJ) against r²SCAN+rVV10": {"on_each_member's_sign": {"agree": 3, "disagree": 0}, "on_each_pair's_order": {"agree": 3, "disagree": 0}, "mean_difference": -0.253, "mean_absolute_difference_as_percent_of_the_mean_size": 4.1, "mean_absolute_difference_in_changes_between_members_as_percent_of_their_mean_size": 14.3}, "rev-vdW-DF2 against r²SCAN+rVV10": {"on_each_member's_sign": {"agree": 3, "disagree": 0}, "on_each_pair's_order": {"agree": 3, "disagree": 0}, "mean_difference": -0.87, "mean_absolute_difference_as_percent_of_the_mean_size": 13.9, "mean_absolute_difference_in_changes_between_members_as_percent_of_their_mean_size": 34.7}, "ωB97M-V against r²SCAN+rVV10": {"on_each_member's_sign": {"agree": 3, "disagree": 0}, "on_each_pair's_order": {"agree": 3, "disagree": 0}, "mean_difference": -0.0833, "mean_absolute_difference_as_percent_of_the_mean_size": 1.3, "mean_absolute_difference_in_changes_between_members_as_percent_of_their_mean_size": 18.4}, "RPBE against r²SCAN+rVV10": {"on_each_member's_sign": {"agree": 3, "disagree": 0}, "on_each_pair's_order": {"agree": 2, "disagree": 1}, "mean_difference": -3.02, "mean_absolute_difference_as_percent_of_the_mean_size": 48.3, "mean_absolute_difference_in_changes_between_members_as_percent_of_their_mean_size": 67.3}}}, {"quantity": "the energy of the whole removal from this site, in eV", "methods_and_checks": ["A model of a step in thermal atomic layer etching. Materials and reagents are varied systematically, so this pair needn't be a known or workable etch. Each value is the energy of its equation's right side less the left, so a large positive one is a very unfavourable step. What isn't in square brackets is a gas. Each gas is the one written molecule, though some would condense or form dimers, as those of Al and Ga do strongly. Plane-wave PAW DFT, with no zero-point terms. Learned potentials proposed the structures, r²SCAN+rVV10 converged them, and any other method is a single point on those. RPBE has no dispersion term, so can put a state that dispersion binds, as it does a large adsorbed molecule, far too high. This sort missed our check against the temperatures at which chlorosilanes and TiCl₄ begin to etch fluoride powders, which tests only an order. Over 17 cases, the energy of an atom's whole removal from one flat face in r²SCAN+rVV10 put 28 of 38 like pairs (74%) in the measured order, where the mark was 75% and chance gives 50%. Those cases rest on seven slabs, and no other ligand or sort of surface was tested. With two or more ligands on the atom, one search alone can miss a far lower form. "], "members": [{"member": "1", "note": "[surface] + CH₃OH → [vacancy] + AlF₂(OCH₃) + HF. It starts from a rebuilt surface, 0.21 eV below the prepared one in r²SCAN+rVV10, in which the Al atom has 4 F and 2 O as neighbours. An O and an F have also traded sites about 5 Å from that atom, which gives 0.05 eV of that gain. Around the vacancy, 1 of the surface's own O has changed site. That state's energy includes this, on which the methods can differ much. In r²SCAN+rVV10 the vacancy can heal by 0.8 eV. Its own record lists a doubt.", "r²SCAN+rVV10": 6.05, "HSE06-D3(BJ)": 5.69, "rev-vdW-DF2": 5.05, "RPBE": 3.31, "ωB97M-V": 5.87}, {"member": "2", "note": "[surface] + 2 CH₃OH → [vacancy] + AlF(OCH₃)₂ + 2 HF. It starts from a rebuilt surface, 0.21 eV below the prepared one in r²SCAN+rVV10, in which the Al atom has 4 F and 2 O as neighbours. An O and an F have also traded sites about 5 Å from that atom, which gives 0.05 eV of that gain. Around the vacancy, 1 of the surface's own O has changed site. That state's energy includes this, on which the methods can differ much. In r²SCAN+rVV10 the vacancy can heal by 0.8 eV. Its own record lists a doubt.", "r²SCAN+rVV10": 6.57, "HSE06-D3(BJ)": 6.19, "rev-vdW-DF2": 5.55, "RPBE": 3.87, "ωB97M-V": 6.38}, {"member": "3", "note": "[surface] + 3 CH₃OH → [vacancy] + Al(OCH₃)₃ + 3 HF. It starts from a rebuilt surface, 0.21 eV below the prepared one in r²SCAN+rVV10, in which the Al atom has 4 F and 2 O as neighbours. An O and an F have also traded sites about 5 Å from that atom, which gives 0.05 eV of that gain. Around the vacancy, 1 of the surface's own O has changed site. That state's energy includes this, on which the methods can differ much. In r²SCAN+rVV10 the vacancy can heal by 0.8 eV. Its own record lists a doubt.", "r²SCAN+rVV10": 7.13, "HSE06-D3(BJ)": 6.71, "rev-vdW-DF2": 6.07, "RPBE": 4.46, "ωB97M-V": 6.91}], "agreement": {"margin": 0.03, "all methods but RPBE": {"on_each_member's_sign": {"agree": 3, "disagree": 0}, "on_each_pair's_order": {"agree": 3, "disagree": 0}}, "all methods": {"on_each_member's_sign": {"agree": 3, "disagree": 0}, "on_each_pair's_order": {"agree": 3, "disagree": 0}}, "HSE06-D3(BJ) against r²SCAN+rVV10": {"on_each_member's_sign": {"agree": 3, "disagree": 0}, "on_each_pair's_order": {"agree": 3, "disagree": 0}, "mean_difference": -0.387, "mean_absolute_difference_as_percent_of_the_mean_size": 5.9, "mean_absolute_difference_in_changes_between_members_as_percent_of_their_mean_size": 5.6}, "rev-vdW-DF2 against r²SCAN+rVV10": {"on_each_member's_sign": {"agree": 3, "disagree": 0}, "on_each_pair's_order": {"agree": 3, "disagree": 0}, "mean_difference": -1.03, "mean_absolute_difference_as_percent_of_the_mean_size": 15.6, "mean_absolute_difference_in_changes_between_members_as_percent_of_their_mean_size": 5.6}, "ωB97M-V against r²SCAN+rVV10": {"on_each_member's_sign": {"agree": 3, "disagree": 0}, "on_each_pair's_order": {"agree": 3, "disagree": 0}, "mean_difference": -0.197, "mean_absolute_difference_as_percent_of_the_mean_size": 3.0, "mean_absolute_difference_in_changes_between_members_as_percent_of_their_mean_size": 3.7}, "RPBE against r²SCAN+rVV10": {"on_each_member's_sign": {"agree": 3, "disagree": 0}, "on_each_pair's_order": {"agree": 3, "disagree": 0}, "mean_difference": -2.7, "mean_absolute_difference_as_percent_of_the_mean_size": 41.1, "mean_absolute_difference_in_changes_between_members_as_percent_of_their_mean_size": 6.5}}}, {"quantity": "the energy to take up the last ligand from another reagent, in eV", "methods_and_checks": ["A model of a step in thermal atomic layer etching. Materials and reagents are varied systematically, so this pair needn't be a known or workable etch. Each value is the energy of its equation's right side less the left, so a large positive one is a very unfavourable step. What isn't in square brackets is a gas. Each gas is the one written molecule, though some would condense or form dimers, as those of Al and Ga do strongly. Plane-wave PAW DFT, with no zero-point terms. Learned potentials proposed the structures, r²SCAN+rVV10 converged them, and any other method is a single point on those. RPBE has no dispersion term, so can put a state that dispersion binds, as it does a large adsorbed molecule, far too high. This sort missed our check against the temperatures at which chlorosilanes and TiCl₄ begin to etch fluoride powders, which tests only an order. Over 17 cases, the energy of an atom's whole removal from one flat face in r²SCAN+rVV10 put 28 of 38 like pairs (74%) in the measured order, where the mark was 75% and chance gives 50%. Those cases rest on seven slabs, and no other ligand or sort of surface was tested. With two or more ligands on the atom, one search alone can miss a far lower form. "], "members": [{"member": "1", "note": "[surface] + Si(CH₃)₃(OCH₃) → [Al with 1 OCH₃] + SiF(CH₃)₃. It starts from a rebuilt surface, 0.21 eV below the prepared one in r²SCAN+rVV10, in which the Al atom has 4 F and 2 O as neighbours. An O and an F have also traded sites about 5 Å from that atom, which gives 0.05 eV of that gain. Its own record lists a doubt.", "r²SCAN+rVV10": -0.48, "HSE06-D3(BJ)": -0.51, "rev-vdW-DF2": -0.46, "RPBE": -0.31, "ωB97M-V": -0.5}, {"member": "2", "note": "[Al with 1 OCH₃] + Si(CH₃)₃(OCH₃) → [Al with 2 OCH₃] + SiF(CH₃)₃. It starts from a rebuilt surface, 0.21 eV below the prepared one in r²SCAN+rVV10, in which the Al atom has 4 F and 2 O as neighbours. An O and an F have also traded sites about 5 Å from that atom, which gives 0.05 eV of that gain. With 2 OCH₃, 1 of the surface's own O has changed site. That state's energy includes this, on which the methods can differ much. Its own record lists a doubt.", "r²SCAN+rVV10": -0.3, "HSE06-D3(BJ)": -0.33, "rev-vdW-DF2": -0.46, "RPBE": -0.46, "ωB97M-V": -0.34}, {"member": "3", "note": "[Al with 2 OCH₃] + Si(CH₃)₃(OCH₃) → [Al with 3 OCH₃] + SiF(CH₃)₃. It starts from a rebuilt surface, 0.21 eV below the prepared one in r²SCAN+rVV10, in which the Al atom has 4 F and 2 O as neighbours. An O and an F have also traded sites about 5 Å from that atom, which gives 0.05 eV of that gain. With 2 OCH₃, 1 of the surface's own O has changed site. That state's energy includes this, on which the methods can differ much. With 3 OCH₃, 1 of the surface's own O has changed site. That state's energy includes this, on which the methods can differ much. Its own record lists a doubt.", "r²SCAN+rVV10": -0.2, "HSE06-D3(BJ)": -0.23, "rev-vdW-DF2": -0.18, "RPBE": 0.1, "ωB97M-V": -0.23}], "agreement": {"margin": 0.03, "all methods but RPBE": {"on_each_member's_sign": {"agree": 3, "disagree": 0}, "on_each_pair's_order": {"agree": 2, "disagree": 0, "too_close_to_tell": 1}}, "all methods": {"on_each_member's_sign": {"agree": 2, "disagree": 1}, "on_each_pair's_order": {"agree": 2, "disagree": 1}}, "HSE06-D3(BJ) against r²SCAN+rVV10": {"on_each_member's_sign": {"agree": 3, "disagree": 0}, "on_each_pair's_order": {"agree": 3, "disagree": 0}, "mean_difference": -0.03, "mean_absolute_difference_as_percent_of_the_mean_size": 9.2, "mean_absolute_difference_in_changes_between_members_as_percent_of_their_mean_size": 0.0}, "rev-vdW-DF2 against r²SCAN+rVV10": {"on_each_member's_sign": {"agree": 3, "disagree": 0}, "on_each_pair's_order": {"agree": 2, "disagree": 0, "too_close_to_tell": 1}, "mean_difference": -0.04, "mean_absolute_difference_as_percent_of_the_mean_size": 20.4, "mean_absolute_difference_in_changes_between_members_as_percent_of_their_mean_size": 64.3}, "ωB97M-V against r²SCAN+rVV10": {"on_each_member's_sign": {"agree": 3, "disagree": 0}, "on_each_pair's_order": {"agree": 3, "disagree": 0}, "mean_difference": -0.03, "mean_absolute_difference_as_percent_of_the_mean_size": 9.2, "mean_absolute_difference_in_changes_between_members_as_percent_of_their_mean_size": 7.1}, "RPBE against r²SCAN+rVV10": {"on_each_member's_sign": {"agree": 2, "disagree": 1}, "on_each_pair's_order": {"agree": 2, "disagree": 1}, "mean_difference": 0.103, "mean_absolute_difference_as_percent_of_the_mean_size": 64.3, "mean_absolute_difference_in_changes_between_members_as_percent_of_their_mean_size": 164.3}}}, {"quantity": "the energy of the whole removal from this site by that reagent, in eV", "methods_and_checks": ["A model of a step in thermal atomic layer etching. Materials and reagents are varied systematically, so this pair needn't be a known or workable etch. Each value is the energy of its equation's right side less the left, so a large positive one is a very unfavourable step. What isn't in square brackets is a gas. Each gas is the one written molecule, though some would condense or form dimers, as those of Al and Ga do strongly. Plane-wave PAW DFT, with no zero-point terms. Learned potentials proposed the structures, r²SCAN+rVV10 converged them, and any other method is a single point on those. RPBE has no dispersion term, so can put a state that dispersion binds, as it does a large adsorbed molecule, far too high. This sort missed our check against the temperatures at which chlorosilanes and TiCl₄ begin to etch fluoride powders, which tests only an order. Over 17 cases, the energy of an atom's whole removal from one flat face in r²SCAN+rVV10 put 28 of 38 like pairs (74%) in the measured order, where the mark was 75% and chance gives 50%. Those cases rest on seven slabs, and no other ligand or sort of surface was tested. With two or more ligands on the atom, one search alone can miss a far lower form. "], "members": [{"member": "1", "note": "[surface] + Si(CH₃)₃(OCH₃) → [vacancy] + AlF₂(OCH₃) + SiF(CH₃)₃. It starts from a rebuilt surface, 0.21 eV below the prepared one in r²SCAN+rVV10, in which the Al atom has 4 F and 2 O as neighbours. An O and an F have also traded sites about 5 Å from that atom, which gives 0.05 eV of that gain. Around the vacancy, 1 of the surface's own O has changed site. That state's energy includes this, on which the methods can differ much. In r²SCAN+rVV10 the vacancy can heal by 0.8 eV. Its own record lists a doubt.", "r²SCAN+rVV10": 5.51, "HSE06-D3(BJ)": 5.18, "rev-vdW-DF2": 4.55, "RPBE": 2.69, "ωB97M-V": 5.36}, {"member": "2", "note": "[surface] + 2 Si(CH₃)₃(OCH₃) → [vacancy] + AlF(OCH₃)₂ + 2 SiF(CH₃)₃. It starts from a rebuilt surface, 0.21 eV below the prepared one in r²SCAN+rVV10, in which the Al atom has 4 F and 2 O as neighbours. An O and an F have also traded sites about 5 Å from that atom, which gives 0.05 eV of that gain. Around the vacancy, 1 of the surface's own O has changed site. That state's energy includes this, on which the methods can differ much. In r²SCAN+rVV10 the vacancy can heal by 0.8 eV. Its own record lists a doubt.", "r²SCAN+rVV10": 5.48, "HSE06-D3(BJ)": 5.17, "rev-vdW-DF2": 4.54, "RPBE": 2.64, "ωB97M-V": 5.35}, {"member": "3", "note": "[surface] + 3 Si(CH₃)₃(OCH₃) → [vacancy] + Al(OCH₃)₃ + 3 SiF(CH₃)₃. It starts from a rebuilt surface, 0.21 eV below the prepared one in r²SCAN+rVV10, in which the Al atom has 4 F and 2 O as neighbours. An O and an F have also traded sites about 5 Å from that atom, which gives 0.05 eV of that gain. Around the vacancy, 1 of the surface's own O has changed site. That state's energy includes this, on which the methods can differ much. In r²SCAN+rVV10 the vacancy can heal by 0.8 eV. Its own record lists a doubt.", "r²SCAN+rVV10": 5.49, "HSE06-D3(BJ)": 5.18, "rev-vdW-DF2": 4.57, "RPBE": 2.61, "ωB97M-V": 5.36}], "agreement": {"margin": 0.03, "all methods but RPBE": {"on_each_member's_sign": {"agree": 3, "disagree": 0}, "on_each_pair's_order": {"agree": 0, "disagree": 0, "too_close_to_tell": 3}}, "all methods": {"on_each_member's_sign": {"agree": 3, "disagree": 0}, "on_each_pair's_order": {"agree": 0, "disagree": 0, "too_close_to_tell": 3}}, "HSE06-D3(BJ) against r²SCAN+rVV10": {"on_each_member's_sign": {"agree": 3, "disagree": 0}, "on_each_pair's_order": {"agree": 0, "disagree": 0, "too_close_to_tell": 3}, "mean_difference": -0.317, "mean_absolute_difference_as_percent_of_the_mean_size": 5.8, "mean_absolute_difference_in_changes_between_members_as_percent_of_their_mean_size": null}, "rev-vdW-DF2 against r²SCAN+rVV10": {"on_each_member's_sign": {"agree": 3, "disagree": 0}, "on_each_pair's_order": {"agree": 0, "disagree": 0, "too_close_to_tell": 3}, "mean_difference": -0.94, "mean_absolute_difference_as_percent_of_the_mean_size": 17.1, "mean_absolute_difference_in_changes_between_members_as_percent_of_their_mean_size": null}, "ωB97M-V against r²SCAN+rVV10": {"on_each_member's_sign": {"agree": 3, "disagree": 0}, "on_each_pair's_order": {"agree": 0, "disagree": 0, "too_close_to_tell": 3}, "mean_difference": -0.137, "mean_absolute_difference_as_percent_of_the_mean_size": 2.5, "mean_absolute_difference_in_changes_between_members_as_percent_of_their_mean_size": null}, "RPBE against r²SCAN+rVV10": {"on_each_member's_sign": {"agree": 3, "disagree": 0}, "on_each_pair's_order": {"agree": 0, "disagree": 0, "too_close_to_tell": 3}, "mean_difference": -2.85, "mean_absolute_difference_as_percent_of_the_mean_size": 51.8, "mean_absolute_difference_in_changes_between_members_as_percent_of_their_mean_size": null}}}]}